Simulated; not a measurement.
{"formula": "PbCo2(HPO3)3", "space_group": "Cm", "property": "surface energy and band edges", "of": {"face": "(1 1 1)", "terminations": ["O, with H at 0.11 Å, P (out of PO2) at 0.94 Å, 2 O at 1.43 Å, Co at 1.59 Å, 2 O at 1.78 Å, P at 2.27 Å and H at 3.09 Å beneath it as cut", "O, with P at 1.46 Å, 2 O (out of PO2) at 1.77 Å, H at 2.27 Å and Pb at 3.02 Å beneath it as cut"]}, "method": {"name": "r²SCAN+U (U = 2.3 eV on Co) on a slab, with HSE06 for the band edges that are marked so", "program": "dft", "known_error": "We haven't tested such a face's values against measurement."}, "notes": ["The slab was started in the crystal's magnetic order, and no other was tried at the face.", "The moments are sizes, for each element's outermost atoms, however deep those lie. Each is within a sphere whose radius is about 0.4 of its atom's shortest bond, so a change in that bond at the face changes the value by that alone.", "The cut isn't flat, but goes round some atoms.", "The slab's two sides differ, so its energy and stress are their means, and any pair of numbers is in the order of the terminations.", "The slab is bare and stoichiometric. A learned potential (PET-OMat) chose its cut and starting positions, from which r²SCAN+U relaxed it, with its middle held. A reconstruction may have been missed.", "The remaining notes are on the crystal's structure and ground state.", "In our tests on oxides, the gap in r²SCAN with a U missed measured ones by 0.5 eV on average, and was about as often too wide as too narrow.", "r²SCAN+U can choose the wrong magnetic order, or give one to a crystal that really has none.", "With a U, an order of the d orbitals can distort a crystal far more than it really does."], "caution": "Some of these results are doubtful; see the notes after them.", "values": {"mean_surface_energy_J_per_m2": 0.57, "ionisation_energy_eV": null, "electron_affinity_eV": null, "mean_tensile_surface_stress_averaged_over_directions_N_per_m": 0.2, "outer_atoms_move_out_from_slab_middle_A": [{"O": -1.49}, {"O": -1.15}], "moment_within_spheres_of_topmost_atoms_μB": [{"Co": 2.54}, {"Co": 2.52}], "their_moment_within_spheres_in_the_crystal_μB": [{"Co": 2.64}, {"Co": 2.63}]}, "structure": {"cell": {"a": 9.234, "b": 5.329, "c": 9.027, "beta": 110.12}, "sites": [["Pb", "2a", 0, 0, 0], ["Co", "2a", 0.1275, 0, 0.3847], ["Co", "2a", 0.2406, 0, 0.7239], ["H", "2a", 0.4787, 0, 0.436], ["H", "2a", 0.5508, 0, 0.6505], ["H", "2a", 0.7778, 0, 0.3373], ["P", "2a", 0.4241, 0, 0.2713], ["P", "2a", 0.6064, 0, 0.8148], ["P", "2a", 0.8325, 0, 0.5021], ["O", "2a", 0.0087, 0, 0.5531], ["O", "2a", 0.2484, 0, 0.2227], ["O", "2a", 0.4686, 0, 0.8719], ["O", "4b", 0.205, 0.2645, 0.8712], ["O", "4b", 0.2681, 0.2604, 0.5511], ["O", "4b", 0.4892, 0.2399, 0.2245]], "relaxed_in": "r²SCAN+U (U = 2.3 eV on Co)", "starting_structure": "a measured one from the Crystallography Open Database", "slab": {"atoms": 180, "thickness_A": 18.7, "surface_cell": {"a": 5.33, "b": 20.92, "gamma": 90.0}}}, "ground_state": {"method": "r²SCAN+U", "program": "dft", "energy_above_hull_meV_per_atom": 14, "magnetic_order": "antiferromagnetic"}, "notes_on_the_results": {"notes": ["Once relaxed, the slab seems to have an electric field inside, which tilts its levels from one face to the other. So its levels are unreliable, and aren't given as values.", "Relaxing moves O atoms by up to 3.3 Å, so the values are of a face that has rearranged, and may no longer end as it was cut.", "The cut breaks 7.2 Co–O (2.07 to 2.17 Å) and 3.6 Pb–O (2.49 Å) bonds per nm², besides 7.2 Pb–O (2.88 to 2.90 Å) contacts, for the two new faces together.", "In the slab's middle, the orbitals that have a U started from the crystal's own filling. Near its faces they went on from a thinner slab's, which had started from that too. The free atoms were slightly shaken. Some or all of the outer Co ions ended in another filling than the crystal's. The outer ions' other fillings weren't searched, and one may lie lower.", "The values leave out spin–orbit coupling, which takes the crystal's gap from 3.53 to 3.50 eV, and can move both band edges.", "The remaining notes are on the crystal's structure and ground state.", "The crystal's structure is within 0.1 Å of space group R3m.", "The crystal's relaxation began in space group R3m with 18 atoms in the primitive cell, and didn't keep that symmetry.", "The lowest calculated mixture of competing phases rests on the fitted energy of Co, with which that metal's compounds are usually off by 0.1 eV for each of its atoms, and seldom by over 0.3. Alloys and other metal-rich compounds of Co are left out in r²SCAN+U, and one of them might lower the mixture."]}, "run_times": {"this_property": ["The learned potential PET-OMat, first guess at the structure, which DFT may not use (36 atoms): 18 s on 4 vCPUs (AMD EPYC).", "The learned potential PET-OMat, screening and relaxations of candidate slabs, 10 runs: from 8 s (at most 96 atoms) to 19 min (at most 200 atoms, 9 faces) on 16 vCPUs, summing to 49 min.", "r²SCAN+U single point, 25 runs (spin-polarised): from 22 s (36 atoms, 60 k-points) to 22 min (108 atoms, 55 k-points, cell with vacuum) on 16 vCPUs (AMD EPYC), summing to 2.6 h.", "r²SCAN+U single point, 2 runs (180 atoms, 33 k-points, spin-polarised, cell with vacuum): 27 min each on 32 vCPUs (AMD EPYC).", "r²SCAN+U relaxation in a fixed cell, 5 runs (spin-polarised): from 61 s (36 atoms, 28 k-points, 7 steps) to 21 min (144 atoms, 2 k-points, cell with vacuum, 27 steps) on 16 vCPUs (AMD EPYC), summing to 55 min.", "r²SCAN+U single point with band energies, 2 runs (spin-polarised): 12 s (36 atoms, 16 k-points, bands at 1 k-point) and 10 min (180 atoms, 4 k-points, bands at 14 k-points, cell with vacuum) on 16 vCPUs (AMD EPYC).", "r²SCAN+U single point with band energies (36 atoms, 12 k-points, bands at 1 k-point, spin-polarised): 21 s on 4 vCPUs (AMD EPYC).", "HSE06 single point with band energies (36 atoms, 12 k-points, bands at 1 k-point, spin-polarised): 78 s on 16 vCPUs (AMD EPYC).", "HSE06 single point, with its SCF unconverged (108 atoms, 3 k-points, spin-polarised, cell with vacuum): 20 min on 32 vCPUs (AMD EPYC).", "HSE06 single point (108 atoms, 3 k-points, spin-polarised, cell with vacuum): 3.1 h on 32 vCPUs (AMD EPYC).", "Together these used 212 vCPU-hours.", "These runs were for 8 cuts of its faces together."]}}